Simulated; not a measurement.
{"formula": "Co2HfGa", "space_group": "P4/mmm", "property": "magnetocrystalline anisotropy and orbital moments", "method": {"name": "r²SCAN with spin–orbit coupling, in the projected form, by second variation, summed by tetrahedra, without the spins' canting", "program": "dft", "known_error": "On 20 ferromagnetic metals in our tests, given their measured structures and orders, it had the measured easy direction for 16 and the anisotropy constant within a factor of two for 10, but another order can reverse its sign. r²SCAN has no unique form for spins that can tilt. On 60 random magnets with small cells, in the DFT code but with smearing, older PAW data and coarser k-meshes, the spin–orbit part in its multicollinear form, which we trust less, differed from the projected form's by a median of 21%, and had the other sign for 6."}, "notes": ["The anisotropy field is 2K/M, the magnetic hardness is √(K/μ₀M²), and the bound on the energy product is for a coercivity as large as that field.", "With so heavy an element, second variation can be a third off a self-consistent result.", "The anisotropy is for 0 K, and includes the dipolar energy. We haven't tested the orbital moments against measurements.", "The remaining notes are on the crystal's structure and ground state.", "r²SCAN puts the magnetic metals Cr, Fe and Co too low in energy beside many of their compounds, so one that has been made can seem unstable, most of all where that element is among its competing phases.", "r²SCAN can give a metal moments that are too large, or that the real one lacks, and can choose the wrong order."], "values": {"anisotropy_constant_MJ_per_m3": 2.22, "anisotropy_energy_meV_per_magnetic_atom": 0.38, "easy_axis": "c", "direction_is_clear_of_the_k_point_error": true, "anisotropy_field_T": 25, "magnetic_hardness_parameter": 7.43, "bound_on_the_energy_product_kJ_per_m3": 10, "spin_magnetisation_T": 0.22, "orbital_moments_μB": {"spins along c": {"Co": 0.028, "Hf": 0.0}, "spins along a": {"Co": 0.03, "Hf": -0.01}}}, "measured": ["Measured on Co2HfGa (Fm-3m): saturation moment per atom 0.15 μB.", "Measured on Co2HfGa (L2_1, Fm-3m): saturation moment per atom 0.135 μB."], "structure": {"cell": {"a": 4.179, "c": 3.115}, "sites": [["Co", "2e", 0, 0.5, 0.5], ["Hf", "1a", 0, 0, 0], ["Ga", "1c", 0.5, 0.5, 0]], "relaxed_in": "r²SCAN", "starting_structure": "a calculated one from the Open Quantum Materials Database"}, "ground_state": {"method": "r²SCAN", "program": "dft", "energy_above_hull_meV_per_atom": 144, "magnetic_order": "ferromagnetic"}, "notes_on_the_results": {"notes": ["Spin–orbit coupling is added to the collinear state by second variation. In r²SCAN the spin moments within atomic spheres are Co 0.84, Hf −0.20 μB.", "The easy axis is c. Spins at right angles to it, along a, cost 0.376 meV per magnetic atom more, so K = 2.22 MJ/m³, to within about 0.06 from the k-points and how they are summed.", "In meV per magnetic atom, the energy along a less that along c is made of +0.372 from spin–orbit coupling in second variation with smearing, +0.004 from removing the smearing and +0.001 from the dipolar fields between the atoms (without a sample's shape). Half the change in each element's spin–orbit energy is Co +0.060, Hf +0.290, Ga −0.004. That splits what two elements cause together equally between them, and would add up to the first part if second order were exact.", "Orbital moments are means over a site's atoms, projected on orthogonalised (Löwdin) atomic orbitals, in second variation, and positive where parallel to the atom's spin.", "The dipolar part is summed over the spin density of the run without spin–orbit coupling. It leaves out each atom's field on itself, taking an atom to be all the points that lie nearest to it.", "In its projected form, r²SCAN sees the spin density only along the direction that is being tested, so a tilt of the spins away from that direction has no exchange field. Symmetry lets the spins cant when they lie along some of these directions. The projected form leaves out the energy of that canting, which can exceed the whole anisotropy, and reverse its sign.", "The finest k-mesh has 5,488 points. The directions' energies are summed on it by tetrahedra, which have no smearing but converge more slowly with the k-mesh. The density, the spin and orbital moments and the elements' shares have a Gaussian smearing of 0.1 eV. The PAW data and the cutoff, of 561 eV, are the defaults of the DFT code.", "The remaining notes are on the crystal's structure and ground state.", "The crystal lies 144 meV per atom above another structure of this formula, one from the Materials Project in space group Fm-3m."]}, "run_times": {"this_property": ["r²SCAN single point (4 atoms, 686 k-points, spin-polarised): 12 s on 4 vCPUs (Intel Xeon).", "NumPy and SciPy, dipolar sum over the spin density: 2 s on 4 vCPUs (Intel Xeon).", "r²SCAN single point with force-theorem magnetic anisotropy, continued from the converged state (4 atoms, 686 k-points, 5,488-point k-mesh for the non-self-consistent bands, spin-polarised): 94 s on 4 vCPUs (Intel Xeon).", "Together these used 7.2 vCPU-minutes."]}}